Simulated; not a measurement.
{"material": "amorphous Hf₅₃Ta₂₆Si₁₂Ti₉ oxide", "family": "amorphous high-κ oxides", "design": {"base": "Hf", "second": "Si", "second_percent": 12, "third": "Ta", "third_percent": 26, "fourth": "Ti", "fourth_percent": 9, "nitrogen": 0}, "nominal_atomic_percent": {"Hf": 16.93, "O": 68.05, "Si": 3.83, "Ta": 8.31, "Ti": 2.88}, "method": "One cell of this glass, which learned potentials quenched from the melt and DFT then relaxed. One cell's values scatter about the glass's. Springs kept the hot anions from pairing. So fast a quench leaves more disorder than a real glass has, and the composition may really crystallise or unmix. VASP then calculated the cells in r²SCAN+rVV10 at one k-point, without spin. A cell counts as relaxed if no force is over 0.15 eV/Å. A learned potential proposes how the ions follow a strain or a field, and directions in which it slides are pinned. That can leave one cell's modulus a fifth too high. The moduli are Voigt's averages, an upper bound. Neighbours are counted within 1.32 times the cation's usual distance to its three nearest anions, and their means are over the cations. The mean bond length averages each kind of bond's median. The formation energy is from the elements' crystals and molecules, whose runs had their own cutoff and k-meshes, with no correction. The electrons' responses are plain r²SCAN's. The spectrum is of independent electrons on a finer mesh, with the empty bands raised by HSE06's shift. Tauc's line is fitted where α is 30,000 to 200,000 per cm, and no gap is given where it ends well below the cells' lowest transitions. The index is at 633 nm, from ε∞ in a finite field, with that spectrum's dispersion.", "check_against_measurements": {"summary": "Against measurements on dense films and bulk glasses of oxides and oxynitrides, this method's mean error, and its root-mean-square error in a change, were: density 1% low and 5% (45 cases); Young's modulus 18% low and 21% (29 cases); index 1% high and 3% (34 cases); dielectric constant κ 3% low and 37% (76 cases); Tauc gap 13% low and 23% (31 cases, and 1 with no value). Over amorphous materials of all sorts, they were 1% high and 2% for 50 bond lengths, and 1% high and 13% for 53 coordination numbers. No formation energy or thermal conductivity was compared.", "properties": {"density": {"bar": "met", "least_change_taken_as_resolved": "12%"}, "Young's modulus": {"bar": "missed, with an error in a change of 21% (23% among films), against a bar of 11% and 64% for predicting no change", "least_change_taken_as_resolved": "26%"}, "refractive index": {"bar": "missed, with an error in a change of 4.1% among films, against a bar of 3.5% and 19% for predicting no change", "least_change_taken_as_resolved": "7%"}, "dielectric constant κ": {"bar": "missed, with an error in a change of 37% (45% among films), against a bar of 15% and 90% for predicting no change", "least_change_taken_as_resolved": "57%"}, "Tauc gap": {"bar": "missed, with an error in a change of 23%, against a bar of 9% and 39% for predicting no change", "least_change_taken_as_resolved": "26%"}, "mean bond length": {"bar": "missed, with an error in a change of 2.7% among films, against a bar of 2% and 22% for predicting no change", "least_change_taken_as_resolved": "4%"}, "mean coordination number": {"bar": "missed, with an error in a change of 13% (15% among films), against a bar of 10% and 69% for predicting no change", "least_change_taken_as_resolved": "17%"}}}, "atoms_in_the_cell": {"Hf": 17, "O": 68, "Si": 4, "Ta": 8, "Ti": 3}, "density_g_per_cm3": 7.236, "youngs_modulus_gpa": 117.478, "mean_coordination": 5.969, "mean_bond_length_angstrom": 2.023, "formation_energy_ev_per_atom": -3.396, "bulk_modulus_gpa": 91.642, "shear_modulus_gpa": 45.663, "failures": [], "structure_from_the_learned_potential": {"cubic_cell_side_angstrom": 11.04, "positions_angstrom": {"Hf": [[6.285, 10.477, 1.745], [0.644, 3.081, 0.499], [2.874, 5.447, 6.557], [9.498, 0.703, 10.718], [0.869, 6.446, 0.193], [3.965, 8.138, 3.489], [1.573, 5.071, 2.934], [9.004, 8.995, 1.412], [2.798, 8.261, 9.486], [7.297, 7.696, 3.972], [4.555, 5.028, 3.999], [5.623, 1.991, 9.874], [4.072, 4.997, 0.372], [8.075, 3.614, 3.917], [2.339, 0.063, 8.471], [10.12, 6.477, 5.497], [1.57, 10.321, 0.979]], "O": [[7.09, 8.862, 0.287], [3.709, 2.154, 3.762], [2.095, 4.771, 0.89], [1.552, 8.378, 0.109], [6.199, 3.058, 8.28], [3.574, 9.71, 7.794], [5.755, 8.537, 5.04], [9.487, 2.208, 3.746], [7.638, 1.85, 10.409], [7.609, 9.404, 2.943], [1.25, 1.516, 4.541], [9.719, 2.727, 0.264], [5.719, 6.54, 3.488], [5.977, 10.983, 9.668], [5.898, 0.563, 3.376], [2.426, 4.048, 7.93], [5.591, 6.318, 0.315], [10.464, 3.371, 7.889], [3.356, 9.316, 5.173], [9.931, 9.562, 10.374], [8.485, 4.542, 2.084], [0.68, 6.897, 2.329], [3.867, 6.836, 5.305], [0.968, 9.412, 8.591], [1.456, 2.958, 2.448], [8.435, 7.802, 5.709], [8.324, 10.906, 1.073], [1.07, 1.242, 7.521], [0.324, 0.864, 0.501], [10.851, 9.627, 1.869], [3.298, 7.177, 7.67], [3.716, 1.616, 8.588], [10.749, 10.309, 4.391], [9.797, 7.093, 0.662], [2.413, 0.539, 2.241], [6.231, 8.765, 7.618], [4.717, 4.517, 6.127], [4.904, 9.151, 2.114], [0.56, 7.742, 5.165], [7.291, 2.483, 2.173], [4.364, 4.03, 2.14], [2.162, 9.032, 2.836], [6.716, 6.019, 7.271], [10.825, 5.249, 4.037], [0.055, 7.118, 9.288], [0.745, 5.686, 6.76], [9.671, 7.862, 3.366], [3.256, 6.321, 2.757], [5.224, 1.225, 0.962], [6.02, 3.651, 0.114], [10.882, 4.81, 1.505], [2.657, 10.494, 10.315], [6.031, 3.559, 3.975], [1.649, 2.418, 9.939], [9.829, 0.928, 8.814], [8.48, 5.772, 4.197], [7.503, 7.503, 9.433], [9.395, 8.614, 7.987], [7.842, 7.049, 1.967], [8.13, 5.102, 10.608], [0.288, 4.746, 10.066], [2.534, 4.682, 4.678], [9.841, 1.386, 6.276], [3.968, 3.577, 10.013], [4.663, 8.537, 10.04], [7.782, 3.711, 5.918], [9.321, 5.983, 7.447], [2.84, 6.395, 10.289]], "Si": [[2.224, 1.748, 3.275], [2.847, 2.96, 9.019], [10.578, 1.729, 7.663], [10.588, 8.733, 9.084]], "Ta": [[9.699, 6.04, 2.423], [7.773, 7.565, 7.506], [7.339, 6.717, 0.12], [4.353, 8.462, 6.433], [7.848, 3.394, 0.539], [0.445, 8.782, 3.591], [10.813, 5.16, 8.295], [5.321, 2.17, 2.66]], "Ti": [[10.539, 1.087, 4.668], [6.395, 4.203, 6.921], [6.185, 9.229, 9.597]]}}, "structure_relaxed_by_dft": {"cubic_cell_side_angstrom": 11.016, "positions_angstrom": {"Hf": [[6.29, 10.473, 1.725], [0.646, 3.066, 0.508], [2.855, 5.436, 6.542], [9.472, 0.713, 10.692], [0.867, 6.421, 0.185], [3.986, 8.114, 3.463], [1.578, 5.055, 2.915], [8.996, 8.976, 1.405], [2.787, 8.251, 9.459], [7.285, 7.686, 3.958], [4.543, 5.025, 3.997], [5.588, 1.996, 9.883], [4.071, 5.0, 0.393], [8.068, 3.596, 3.91], [2.329, 0.073, 8.45], [10.1, 6.488, 5.482], [1.571, 10.293, 0.978]], "O": [[7.093, 8.829, 0.279], [3.712, 2.155, 3.785], [2.086, 4.751, 0.875], [1.529, 8.359, 0.093], [6.173, 3.108, 8.308], [3.558, 9.688, 7.767], [5.747, 8.522, 5.022], [9.502, 2.215, 3.703], [7.612, 1.858, 10.375], [7.609, 9.387, 2.927], [1.249, 1.517, 4.563], [9.701, 2.719, 0.268], [5.705, 6.534, 3.464], [5.954, 10.953, 9.695], [5.881, 0.555, 3.362], [2.438, 4.049, 7.926], [5.6, 6.312, 0.341], [10.426, 3.364, 7.864], [3.336, 9.291, 5.131], [9.91, 9.543, 10.361], [8.457, 4.54, 2.072], [0.683, 6.887, 2.318], [3.873, 6.808, 5.288], [0.964, 9.395, 8.573], [1.464, 2.944, 2.455], [8.425, 7.799, 5.685], [8.301, 10.888, 1.064], [1.065, 1.257, 7.497], [0.32, 0.855, 0.51], [10.839, 9.592, 1.868], [3.276, 7.168, 7.648], [3.723, 1.612, 8.578], [10.749, 10.269, 4.377], [9.761, 7.072, 0.663], [2.406, 0.533, 2.256], [6.195, 8.755, 7.603], [4.698, 4.492, 6.105], [4.931, 9.119, 2.09], [0.605, 7.712, 5.16], [7.293, 2.46, 2.179], [4.303, 4.012, 2.156], [2.189, 9.004, 2.792], [6.678, 6.017, 7.21], [10.793, 5.25, 4.023], [0.035, 7.103, 9.268], [0.729, 5.666, 6.747], [9.666, 7.821, 3.402], [3.256, 6.306, 2.729], [5.209, 1.235, 0.951], [5.988, 3.662, 0.167], [10.865, 4.789, 1.504], [2.658, 10.465, 10.291], [6.025, 3.571, 3.948], [1.64, 2.392, 9.914], [9.806, 0.921, 8.789], [8.448, 5.749, 4.201], [7.496, 7.475, 9.395], [9.365, 8.619, 7.959], [7.833, 7.036, 1.981], [8.122, 5.077, 10.556], [0.288, 4.727, 10.046], [2.515, 4.688, 4.668], [9.796, 1.381, 6.243], [3.95, 3.556, 10.032], [4.653, 8.509, 10.032], [7.754, 3.665, 5.904], [9.275, 5.989, 7.426], [2.845, 6.384, 10.28]], "Si": [[2.23, 1.74, 3.298], [2.845, 2.951, 9.011], [10.541, 1.727, 7.628], [10.556, 8.724, 9.061]], "Ta": [[9.678, 6.022, 2.433], [7.743, 7.559, 7.474], [7.351, 6.704, 0.123], [4.333, 8.448, 6.407], [7.834, 3.392, 0.538], [0.483, 8.745, 3.578], [10.763, 5.158, 8.283], [5.312, 2.18, 2.66]], "Ti": [[10.516, 1.073, 4.643], [6.371, 4.188, 6.906], [6.169, 9.207, 9.577]]}}, "run_times": ["melt and quench on the learned potential PET-MAD-S 1.6 (with VASP's single points, to correct its pressure), 6 runs (100 to 101 atoms): 7,405 to 10,725 s each on 4 vCPUs (AMD EPYC).", "r²SCAN+rVV10 relaxation in VASP, 6 runs (100 to 101 atoms): 395 to 1,835 s each on 16 vCPUs (AMD EPYC).", "r²SCAN response to a field in VASP, 4 runs (100 atoms): 1,629 to 2,803 s each on 16 vCPUs (AMD EPYC).", "r²SCAN+rVV10 force constants in VASP, 4 runs (100 atoms): 763 to 1,117 s each on 16 vCPUs (AMD EPYC).", "r²SCAN+rVV10 elastic constants in VASP, 6 runs (100 to 101 atoms): 1,047 to 2,246 s each on 16 vCPUs (AMD EPYC).", "HSE06 levels in VASP, 4 runs (100 atoms): 137 to 278 s each on 16 vCPUs (AMD EPYC, Intel Xeon).", "r²SCAN optical spectrum in VASP, 4 runs (100 atoms): 725 to 1,131 s each on 16 vCPUs (AMD EPYC)."]}